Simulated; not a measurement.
{"formula": "RbCu2HgCl6", "space_group": "P-1", "property": "relaxed structure and formation energy", "method": {"name": "r²SCAN+U+rVV10 (U = 3 eV on Cu)", "program": "dft", "known_error": "On oxides, oxysalts and halides of mono- and divalent Cu in our tests, each left out of the fit of its elements' energies, it missed measured formation enthalpies by 0.02 eV per atom on average. Its competing phases and elements may have used any of our builds. Put on one zero, their energies agreed within 0.13 meV per atom in nine of ten, but about one magnetic run in fifty ended in another state."}, "notes": ["DFT took every step of the relaxation. No distortion of lower symmetry was looked for, except any that an order of spins or orbitals brings, so the crystal may be unstable against one.", "The values with spin–orbit coupling rest on a further run, with no atom moved and the spins started along c. All the others leave it out.", "The hull is built from a list of measured and predicted phases of these elements, in the same method. Most of those were relaxed by a learned potential and then loosely by DFT, which in a few left the potential's cell as it was.", "The energies of the metals with a U, and of O₂, F₂ and Cl₂, each have a shift that is fitted to measured formation enthalpies.", "A label such as Cu1 counts that element's sites, in the structure's order.", "The formation energy is relative to bcc Rb, Cu's fitted energy, solid Hg and Cl₂'s fitted energy.", "Our list of phases has no other structure of this formula, so none was compared.", "In our tests on five chlorides and bromides, the gap in r²SCAN with a U was up to 1.5 eV too narrow.", "r²SCAN+U+rVV10 can choose the wrong magnetic order, or give one to a crystal that really has none."], "caution": "Some of these results are doubtful; see the notes after them.", "values": {"formation_energy_eV_per_atom": -1.023, "energy_above_hull_meV_per_atom": 47, "band_gap_eV": 0.19, "gap_is_direct": true, "least_direct_gap_eV": 0.19, "density_g_per_cm3": 4.23, "volume_Å3_per_atom": 24.57, "magnetic_order": "antiferromagnetic", "kind_of_order_is_decided_in_this_method": true, "net_moment_μB_per_formula_unit": 0.0, "formation_energy_with_spin_orbit_eV_per_atom": -1.023, "band_gap_with_spin_orbit_eV": 0.19, "dimensions_of_bonding": 2, "is_polar": false, "nearest_neighbours_Å": {"Cu–Cl": 2.24, "Hg–Cl": 2.3, "Rb–Cl": 3.24}, "neighbours": {"Rb": "11 Cl at 3.24 to 3.82 Å and 4 Cu (2 at 3.76, 1 at 3.85 and 1 at 3.94 Å)", "Cu1": "5 Cl (4 at 2.25 to 2.39 and 1 at 3.21 Å) and 2 Cu at 3.01 and 3.13 Å [1 more Cl at 3.34 Å]", "Cu2": "6 Cl (4 at 2.24 to 2.46 and 2 at 3.14 Å) and 2 Cu at 3.01 and 3.13 Å [CuCl₆ octahedron, uneven bonds, angles 78 to 110°]", "Hg": "6 Cl (2 at 2.30 to 2.31 and 4 at 3.19 to 3.28 Å, the nearest two 172° apart) [1 more Cl at 3.50 Å]", "Cl1": "2 Cu at 2.28 and 2.29 Å (87° apart) and 2 Rb at 3.48 and 3.75 Å", "Cl2": "1 Hg at 2.30 Å, 2 Cu at 3.14 and 3.34 Å and 1 Rb at 3.64 Å", "Cl3 and Cl4": "2 Cu at 2.34 to 2.46 Å (80° apart) and 3 Rb at 3.37 to 3.64 Å", "Cl5": "2 Cu at 2.24 and 2.25 Å (84° apart), 1 Hg at 3.19 Å and 1 Rb at 3.82 Å", "Cl6": "2 Hg at 2.31 and 3.23 Å, 2 Cu at 3.14 and 3.21 Å and 1 Rb at 3.24 Å"}, "shortest_distances_of_other_pairs_Å": {"Cu–Hg": 3.9}, "lowest_mixture_of_other_formulas": [{"formula": "RbHgCl3", "space_group": "Pnma", "share_of_atoms": 0.375, "formation_energy_eV_per_atom": -1.407, "structure_is_by_analogy": true}, {"formula": "RbCu6Cl8", "space_group": "R-3", "share_of_atoms": 0.3, "formation_energy_eV_per_atom": -0.933, "structure_is_from": "Alexandria"}, {"formula": "CuCl2", "space_group": "C2/m", "share_of_atoms": 0.24, "formation_energy_eV_per_atom": -0.754, "structure_is_from": "the Materials Project"}, {"formula": "RbHg5Cl11", "space_group": "C2/m", "share_of_atoms": 0.085, "formation_energy_eV_per_atom": -0.964, "structure_is_from": "the Materials Project"}], "energy_above_that_mixture_meV_per_atom": 47}, "structure": {"cell": {"a": 6.132, "b": 8.444, "c": 9.752, "alpha": 82.7, "beta": 84.84, "gamma": 79.62}, "sites": [["Rb", "2i", 0.2157, 0.1737, 0.3813], ["Cu", "2i", 0.0947, 0.7897, 0.2706], ["Cu", "2i", 0.4115, 0.2235, 0.7353], ["Hg", "2i", 0.2346, 0.6364, 0.9068], ["Cl", "2i", 0.1166, 0.4065, 0.6575], ["Cl", "2i", 0.1261, 0.2734, 0.0147], ["Cl", "2i", 0.2163, 0.9938, 0.7298], ["Cl", "2i", 0.3245, 0.7668, 0.453], ["Cl", "2i", 0.3413, 0.8787, 0.1076], ["Cl", "2i", 0.4246, 0.4655, 0.1976]], "relaxed_in": "r²SCAN+U+rVV10 (U = 3 eV on Cu)", "before_relaxation": {"source": "a calculated one from the Alexandria database", "space_group": "C2/c", "cell": {"a": 13.117, "b": 13.698, "c": 6.888, "beta": 102.28}, "sites": [["Rb", "4e", 0, 0.1031, 0.25], ["Cu", "8f", 0.2063, 0.4407, 0.2535], ["Hg", "4e", 0, 0.7107, 0.25], ["Cl", "8f", 0.1046, 0.3028, 0.0778], ["Cl", "8f", 0.126, 0.1059, 0.7097], ["Cl", "8f", 0.1658, 0.4277, 0.5561]]}}, "notes_on_the_results": {"notes": ["The crystal's relaxation began in space group C2/c with 20 atoms in the primitive cell, and didn't keep that symmetry.", "Through its 5 Cl, Cu1 shares a face with 1 Cu, edges with 1 Cu and 1 Hg, and corners with 2 Hg. Through its 6 Cl, Cu2 shares a face with 1 Cu, edges with 1 Cu and 2 Hg, and corners with 2 Hg. Through its 6 Cl, Hg shares edges with 3 Cu and 2 Hg, and corners with 4 Cu. That count leaves out Rb.", "The strongest bonds, judged by their lengths, form layers, and the shortest contact between those is Cu–Cl at 3.14 Å.", "Started from a learned potential's guess instead, DFT relaxes the crystal into another form, which isn't clearly lower.", "Occupations of the d shells' natural orbitals, out of 1 for each spin, with U = 3 eV on Cu: Cu2, majority 1.00 × 4, 0.99 and minority 1.00 × 3, 0.99, 0.68; Cu1, majority 1.00 × 4, 0.99 and minority 1.00 × 3, 0.99, 0.71.", "The electrons with a U may settle in several states, and this is the lowest that a search found in this cell.", "The band gap is direct, at the zone-boundary point k = (0.5, 0, 0.5). Here k is in the reciprocal axes of the conventional cell.", "Spin–orbit coupling changes the gap by at most a third, and on average narrows the direct gaps by under a third of the least one, so the bands are taken not to be inverted by it."]}, "run_times": {"relaxation_and_ground_state": ["The learned potential PET-MAD, first guess at the structure, which DFT may not use (20 atoms): 12 s on 4 vCPUs (AMD EPYC).", "r²SCAN+U+rVV10 single point, 48 runs: from 9 s (20 atoms, 40 k-points, light settings) to 92 s (20 atoms, 196 k-points, spin-polarised) on 16 vCPUs (Intel Xeon), summing to 27 min.", "r²SCAN+U+rVV10 single point, 2 runs (20 atoms, 12 k-points, spin-polarised, light settings): 18 to 34 s each on 4 vCPUs (Intel Xeon).", "r²SCAN+U+rVV10 search for the lowest filling of the orbitals, 4 runs (20 atoms, spin-polarised, light settings): from 71 s (9 k-points) to 13 min (8 k-points) on 4 vCPUs (Intel Xeon), summing to 35 min.", "r²SCAN+U+rVV10 search for the lowest filling of the orbitals (40 atoms, 6 k-points, spin-polarised, light settings): 76 s on 16 vCPUs (Intel Xeon).", "r²SCAN+U+rVV10 relaxation, 13 runs (spin-polarised): from 23 s (20 atoms, 36 k-points, 2 steps) to 18 min (40 atoms, 126 k-points, 6 steps) on 16 vCPUs (Intel Xeon), summing to 51 min.", "r²SCAN+U+rVV10 single point, 2 runs (20 atoms, 40 k-points, spin-polarised, light settings): 1.7 to 4.2 min each on 16 vCPUs (Intel Xeon).", "r²SCAN+U+rVV10 single point with band energies, 4 runs (20 atoms, spin-polarised): from 37 s (30 k-points, bands at 13 k-points) to 3.5 min (84 k-points, bands at 174 k-points) on 16 vCPUs (Intel Xeon), summing to 7.2 min.", "r²SCAN+U+rVV10+SOC single point with band energies, 2 runs (20 atoms, 30 k-points): 2.1 min (with a search for the band edges over many further k-points) and 2.8 min (bands at 13 k-points) on 16 vCPUs (Intel Xeon).", "Together these used 28 vCPU-hours."]}}